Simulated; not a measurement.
{"film": "phosphosilicate glass with one P to eight Si", "guest": "Ir", "charge": "0", "method": "Plane-wave PAW DFT in our DFT code, at Γ, in fixed periodic cells with one added atom of the guest. Many starts were proposed by a learned potential, and r²SCAN found every structure here, with a cutoff of 330 eV, coarse grids and a held total spin. Energies are single points at those structures, with a free spin and the program's search for lower electronic states, in r²SCAN, r²SCAN+rVV10 and PBEsol at 570 eV, and in HSE06 and DD-PBE0 at 510 eV. (The cutoffs are smooth, and the program's warnings quote their upper ends, 10% higher.) Another method may prefer another site, spin or path than r²SCAN's. DD-PBE0 is PBE0 with 1/ε∞ of exact exchange, here 0.46. A full shell with a wide gap was tested for a magnetic state only in r²SCAN. There is no spin–orbit coupling, and no thermal or zero-point term. A cell's highest filled and lowest empty Kohn–Sham levels are given where they lie at the guest, shifted for its images, which can put them outside the gap.", "cells": "The film is modelled by 5 periodic cells, with no surface, which were chosen from 12 for a low energy and a wide gap. Each was built from chosen groups, with no dangling bond, by Wooten, Winer and Weaire's bond switching on our own rough springs, at a chosen 2.2 g/cm³, so its chemistry is assumed, and a deposited film has more defects. The learned potential PET-MAD-S 1.6 then relaxed each, with or without a brief anneal, and kept whichever of 50 or more local disturbances lowered it, and r²SCAN+rVV10 relaxed it to zero stress. This record uses 3 of them.", "check_against_measurements": "This film and charge haven't been checked. In the method's main check, which it missed, singly charged ions' barriers in SiO₂ and As₂Se₃ were about a quarter too low. Six looser comparisons were from 56% too low to 31% too high, and four disputed or doubtful measurements were missed by factors of 2 to 9.", "known_errors": "Cells' barriers scatter by a median 21% of their mean. A missed chain leaves a barrier too high, and a missed site too low. Searched twice as hard from another seed, 11 barriers under 2.8 eV moved by a mean of 7% (37% at worst). Higher ones are usually too high: 11 moved by a mean of 12% (39% at worst), mostly downwards. The RPA, at r²SCAN's structures, differed from 113 full shells' barriers by a mean of 4%, and VASP's r²SCAN from 14 barriers by 1%. In cells four times as large, 9 barriers at charge +1 moved by a mean of 1.4%, and 3 other saddles weren't found again. Real films have rarer and deeper traps, and other defects, than a few small cells do.", "film_alone": {"atoms_in_a_cell": {"Si": 32, "P": 4, "O": 74}, "density_g_per_cm3": 2.31, "r²SCAN_permittivity_at_Γ_as_a_median_of_three_cells": {"static": 4.0, "optical": 2.19}, "gap_at_Γ_eV": {"r²SCAN": 6.0, "r²SCAN+rVV10": 5.88, "PBEsol": 5.3, "HSE06": 7.1, "DD-PBE0": 10.04}}, "definitions": "A cell's barrier is the highest top on the lowest chain of hops found that takes the guest from its lowest site to a site at least 10 Å away, and counts from the lowest site. The search, in r²SCAN, pulled the guest from the low sites in many directions, ran elastic bands between some of them, converged the saddles that mattered, and relaxed to both sides of each. The other methods were run only at the first site and r²SCAN's one or two highest tops, so they can miss their own highest. It's that atom's own barrier, with no field and no other defect. The charge is the whole cell's, and the barrier has no correction for its images. The film's strain energy is that of its atoms as they stand, with the guest taken away, over the untouched film. Its lasting change compares the last site with the first, each emptied and relaxed. Two of the film's atoms count as bonded up to 0.33 Å over their covalent radii's sum, unless both are Si, Ge, B or P and they share two or more N, O or C neighbours. A bond is listed as broken or made only if their distance also changes by over 0.5 Å, and a metal's contacts with metals, Si or Ge aren't listed.", "this_charge's_mean_energy_over_the_stablest_at_mid-gap_eV": {"r²SCAN": 0.0, "HSE06": 0.0}, "mean_barrier_eV": {"r²SCAN": 2.66, "r²SCAN+rVV10": 2.66, "PBEsol": 2.65, "HSE06": 2.68, "DD-PBE0": 2.92}, "methods_spread_percent_of_r²SCAN's": 10, "methods_agree_on_the_cells'_order": false, "rates": {"about": "log₁₀ of the rate a second of such a move, from each method's mean barrier, with an assumed prefactor of 10¹³ a second, no field, and the film and the charge unchanged. An error of 0.2 eV is 1.5 powers of ten at 400 °C.", "100 °C": {"r²SCAN": -22.9, "r²SCAN+rVV10": -22.9, "PBEsol": -22.8, "HSE06": -23.2, "DD-PBE0": -26.4, "r²SCAN's_slowest_and_fastest_cells": [-25.5, -20.6]}, "400 °C": {"r²SCAN": -6.9, "r²SCAN+rVV10": -6.9, "PBEsol": -6.8, "HSE06": -7.1, "DD-PBE0": -8.9, "r²SCAN's_slowest_and_fastest_cells": [-8.3, -5.6]}}, "by_cell": {"cell 1": {"search": "5 paths that a learned potential proposed, 849 pulls (67 of them drawing together atoms of the film that had lost a bond) and 19 bands met 287 sites and 69 converged saddles, in 25,874 force calls, of which the last 7,272 gained little or nothing.", "barrier_eV": {"r²SCAN": 2.85, "r²SCAN+rVV10": 2.85, "PBEsol": 2.78, "HSE06": 2.88, "DD-PBE0": 3.31}, "r²SCAN": {"lowest_site": {"film's_bonds_changed": {"broken": {"P–O": 1}}, "neighbours_Å": "O 1.93, O 2.02, P 2.13", "guest's_Bader_charge_e": 0.48, "cell's_moment_μB": 1.0, "guest's_Hirshfeld_moment_μB": 0.81, "highest_filled_level": {"over_the_film's_valence_edge_eV": 1.66, "share_on_the_guest": 0.82}, "lowest_empty_level": {"over_the_film's_valence_edge_eV": 3.36, "share_on_the_guest": 0.74}, "film's_strain_energy_eV": 5.32, "atoms_within_3.6_Å_of_the_guest_xyz": "O 1.76 -0.54 0.56; O -1.89 0.38 -0.59; P 0.34 -1.30 -1.66; P -2.34 -0.48 -1.75; O -1.20 -1.38 -2.34; O 0.44 -2.79 -1.13; O 1.31 -1.00 -2.71; P 2.67 -0.53 1.79; O 2.37 2.32 0.24; O -0.03 3.22 0.88; O 1.73 -0.04 2.97"}, "highest_top": {"distance_from_the_lowest_site_Å": 9.9, "film's_bonds_changed_since_then": {"made": {"P–O": 1}}, "neighbours_Å": "O 2.03, P 2.24, O 2.36", "guest's_Bader_charge_e": 0.19, "cell's_moment_μB": 1.0, "guest's_Hirshfeld_moment_μB": 0.92, "highest_filled_level": {"over_the_film's_valence_edge_eV": 2.61, "share_on_the_guest": 0.84}, "lowest_empty_level": {"over_the_film's_valence_edge_eV": 4.32, "share_on_the_guest": 0.81}, "film's_strain_energy_eV": 1.9, "atoms_within_3.6_Å_of_the_guest_xyz": "O 1.26 -1.42 0.71; P 2.21 -0.37 0.02; O 0.04 0.28 -2.34; O 2.44 -0.05 -1.61; O 2.73 0.86 0.86; O -1.05 2.90 0.06; P 1.47 -0.40 -2.80; O -0.21 2.11 2.51; Si -1.44 2.66 1.62; O -2.59 1.52 1.68; O 1.17 -1.92 -2.65; P -1.32 0.58 -3.18"}, "hops": [{"top_eV": 2.4, "neighbours_at_the_top_Å": "O 1.89, O 2.09, Si 2.31, P 2.41", "next_site_eV": 1.26, "neighbours_there_Å": "O 2.08, O 2.09, Si 2.37, O 2.53", "guest_moves_Å": 3.7, "film's_largest_move_Å": 3.2, "lesser_sites_passed": 12}, {"top_eV": 2.47, "neighbours_at_the_top_Å": "O 2.04, Si 2.25, O 2.28, O 2.30, O 2.66", "next_site_eV": 0.82, "neighbours_there_Å": "O 1.96, O 1.97, Si 2.20", "guest_moves_Å": 2.1, "film's_largest_move_Å": 0.5}, {"top_eV": 2.56, "neighbours_at_the_top_Å": "O 2.08, O 2.09, O 2.33, P 2.35, Si 2.44", "next_site_eV": 1.47, "neighbours_there_Å": "O 1.90, P 2.16, O 2.40", "guest_moves_Å": 3.3, "film's_largest_move_Å": 2.0, "lesser_sites_passed": 2}, {"top_eV": 2.44, "neighbours_at_the_top_Å": "O 1.90, P 2.15, O 2.54", "next_site_eV": 0.66, "neighbours_there_Å": "O 1.92, O 2.13, P 2.19, O 2.25", "guest_moves_Å": 3.1, "film's_largest_move_Å": 1.9, "lesser_sites_passed": 1}, {"top_eV": 2.82, "neighbours_at_the_top_Å": "O 1.93, O 2.07, Si 2.27, P 2.35", "next_site_eV": 0.78, "neighbours_there_Å": "O 1.95, O 2.05, Si 2.20", "guest_moves_Å": 0.8, "film's_largest_move_Å": 2.0}, {"top_eV": 2.85, "neighbours_at_the_top_Å": "O 2.03, P 2.24, O 2.36", "next_site_eV": 0.09, "neighbours_there_Å": "O 1.93, O 2.06, P 2.15", "guest_moves_Å": 3.8, "film's_largest_move_Å": 1.4, "lesser_sites_passed": 4}], "film's_bonds_changed_at_the_end": {"broken": {"P–O": 1}, "made": {"P–O": 1}}, "lasting_change_in_the_film_eV": -0.15}}, "cell 2": {"search": "186 pulls and 17 bands met 134 sites and 23 converged saddles, in 8,423 force calls, of which the last 4,400 gained little or nothing.", "barrier_eV": {"r²SCAN": 2.49, "r²SCAN+rVV10": 2.5, "PBEsol": 2.64, "HSE06": 2.43, "DD-PBE0": 2.36}, "r²SCAN": {"lowest_site": {"film's_bonds_changed": {"broken": {"Si–O": 1}}, "neighbours_Å": "O 1.98, O 2.03, Si 2.23", "guest's_Bader_charge_e": -0.13, "cell's_moment_μB": 1.0, "guest's_Hirshfeld_moment_μB": 0.86, "highest_filled_level": {"over_the_film's_valence_edge_eV": 2.33, "share_on_the_guest": 0.8}, "lowest_empty_level": {"over_the_film's_valence_edge_eV": 3.8, "share_on_the_guest": 0.78}, "film's_strain_energy_eV": 4.95, "atoms_within_3.6_Å_of_the_guest_xyz": "O -0.32 0.68 -1.83; O 0.52 -0.32 1.94; Si 0.48 -1.60 -1.47; Si 0.53 2.01 -2.11; O 1.94 1.96 -1.29; P 0.41 -1.56 2.77; O 0.99 -3.00 -0.71; O 1.66 -1.20 -2.56; O -0.72 -2.09 -2.43; O 3.39 -0.19 -0.40; O 0.70 -2.85 1.98; O -2.93 -0.75 -1.85"}, "highest_top": {"distance_from_the_lowest_site_Å": 6.3, "film's_bonds_changed_since_then": {"made": {"Si–O": 1}}, "neighbours_Å": "O 2.05, O 2.34, O 2.62", "guest's_Bader_charge_e": 0.0, "cell's_moment_μB": 1.0, "guest's_Hirshfeld_moment_μB": 0.94, "highest_filled_level": {"over_the_film's_valence_edge_eV": 4.22, "share_on_the_guest": 0.86}, "lowest_empty_level": {"over_the_film's_valence_edge_eV": 5.34, "share_on_the_guest": 0.82}, "film's_strain_energy_eV": 0.32, "atoms_within_3.6_Å_of_the_guest_xyz": "O 0.78 -1.90 -0.01; O -1.12 1.49 -1.42; O -0.71 2.29 1.05; Si -0.89 2.83 -0.48; Si 0.29 -2.69 1.37; Si 1.59 -2.44 -1.36; O 0.22 -1.78 2.68; O -2.78 -1.40 1.11; Si -1.87 1.83 2.13; O -2.99 1.17 1.15; O 2.54 -1.25 -1.93; Si -1.27 1.26 -3.03"}, "hops": [{"top_eV": 1.84, "neighbours_at_the_top_Å": "O 2.10, O 2.46, Si 2.47", "next_site_eV": 1.41, "neighbours_there_Å": "O 2.15, O 2.17, Si 2.57", "guest_moves_Å": 1.8, "film's_largest_move_Å": 1.2}, {"top_eV": 1.88, "neighbours_at_the_top_Å": "O 2.02", "next_site_eV": 0.87, "neighbours_there_Å": "O 2.02, O 2.07, Si 2.41", "guest_moves_Å": 1.8, "film's_largest_move_Å": 0.6}, {"top_eV": 2.06, "neighbours_at_the_top_Å": "O 2.16, O 2.35, Si 2.38, O 2.53", "next_site_eV": 1.18, "neighbours_there_Å": "O 2.06, O 2.14, Si 2.36", "guest_moves_Å": 2.2, "film's_largest_move_Å": 0.7, "lesser_sites_passed": 1}, {"top_eV": 1.6, "neighbours_at_the_top_Å": "O 1.98, Si 2.30, O 2.44, O 2.58", "next_site_eV": 1.0, "neighbours_there_Å": "O 1.97, O 2.15, Si 2.34", "guest_moves_Å": 1.4, "film's_largest_move_Å": 0.5}, {"top_eV": 2.49, "neighbours_at_the_top_Å": "O 2.05, O 2.34, O 2.62", "next_site_eV": 0.53, "neighbours_there_Å": "O 1.89, O 2.20, Si 2.21", "guest_moves_Å": 4.2, "film's_largest_move_Å": 1.2, "lesser_sites_passed": 2}, {"top_eV": 2.39, "neighbours_at_the_top_Å": "O 2.16, O 2.39, Si 2.40", "next_site_eV": 2.18, "neighbours_there_Å": "O 2.07, O 2.59", "guest_moves_Å": 2.9, "film's_largest_move_Å": 1.3, "lesser_sites_passed": 1}], "film's_bonds_changed_at_the_end": {"made": {"Si–O": 1}}, "lasting_change_in_the_film_eV": 0.0}}, "cell 3": {"search": "15 paths that a learned potential proposed, 161 pulls (21 of them drawing together atoms of the film that had lost a bond) and 11 bands met 170 sites and 55 converged saddles, in 9,845 force calls, of which the last 3,821 gained little or nothing.", "barrier_eV": {"r²SCAN": 2.63, "r²SCAN+rVV10": 2.62, "PBEsol": 2.53, "HSE06": 2.73, "DD-PBE0": 3.09}, "r²SCAN": {"lowest_site": {"film's_bonds_changed": {"broken": {"Si–O": 1}}, "neighbours_Å": "O 1.94, O 2.03, Si 2.20", "guest's_Bader_charge_e": -0.06, "cell's_moment_μB": 1.0, "guest's_Hirshfeld_moment_μB": 0.84, "highest_filled_level": {"over_the_film's_valence_edge_eV": 2.27, "share_on_the_guest": 0.82}, "lowest_empty_level": {"over_the_film's_valence_edge_eV": 3.75, "share_on_the_guest": 0.77}, "film's_strain_energy_eV": 4.9, "atoms_within_3.6_Å_of_the_guest_xyz": "O 1.11 1.52 0.46; O -1.18 -1.64 -0.26; Si 0.77 -0.55 -1.99; O -1.20 1.18 2.12; P 2.65 1.62 0.40; O 1.65 -1.93 -1.87; O -0.51 -0.91 -2.98; O 3.18 0.25 -0.19; O -2.31 0.92 -2.07; O -2.11 2.56 -0.02; O 1.62 0.50 -2.91; Si -2.46 1.95 1.44; P -1.70 -3.01 -0.46"}, "highest_top": {"distance_from_the_lowest_site_Å": 8.9, "film's_bonds_changed_since_then": {"made": {"Si–O": 1}}, "neighbours_Å": "O 2.03, Si 2.37, O 2.44", "guest's_Bader_charge_e": -0.02, "cell's_moment_μB": 1.0, "guest's_Hirshfeld_moment_μB": 0.92, "highest_filled_level": {"over_the_film's_valence_edge_eV": 3.14, "share_on_the_guest": 0.83}, "lowest_empty_level": {"over_the_film's_valence_edge_eV": 4.77, "share_on_the_guest": 0.8}, "film's_strain_energy_eV": 2.32, "atoms_within_3.6_Å_of_the_guest_xyz": "O 0.45 0.64 1.87; Si -1.02 -1.94 0.89; O -2.22 -0.83 0.54; O 1.08 -0.07 -2.47; O -1.52 -0.62 -2.34; P 0.47 -0.53 2.81; O -0.01 -2.98 0.10; O -0.53 -1.68 2.51; O -1.41 2.86 -0.42; O 1.19 3.01 0.08; Si -0.15 -0.84 -3.22; Si -3.35 0.09 1.23"}, "hops": [{"top_eV": 2.24, "neighbours_at_the_top_Å": "O 1.83, P 2.23, Si 2.25, O 2.31", "next_site_eV": 1.14, "neighbours_there_Å": "O 1.91, P 2.18, O 2.31", "guest_moves_Å": 1.4, "film's_largest_move_Å": 1.7, "lesser_sites_passed": 2}, {"top_eV": 2.54, "neighbours_at_the_top_Å": "O 2.04, O 2.12, P 2.29", "next_site_eV": 1.31, "neighbours_there_Å": "O 1.92, Si 2.23, O 2.24, O 2.41", "guest_moves_Å": 1.7, "film's_largest_move_Å": 1.9, "lesser_sites_passed": 3}, {"top_eV": 2.48, "neighbours_at_the_top_Å": "O 2.06, O 2.22, Si 2.28, O 2.39", "next_site_eV": 0.8, "neighbours_there_Å": "O 1.94, O 2.14, Si 2.17", "guest_moves_Å": 3.8, "film's_largest_move_Å": 1.5, "lesser_sites_passed": 5}, {"top_eV": 2.44, "neighbours_at_the_top_Å": "O 2.03, O 2.28, P 2.29", "next_site_eV": 0.67, "neighbours_there_Å": "O 1.91, O 2.07, Si 2.20", "guest_moves_Å": 6.3, "film's_largest_move_Å": 1.2, "lesser_sites_passed": 8}, {"top_eV": 2.63, "neighbours_at_the_top_Å": "O 2.03, Si 2.37, O 2.44", "next_site_eV": 1.5, "neighbours_there_Å": "O 2.01, Si 2.19, O 2.20, O 2.34", "guest_moves_Å": 3.9, "film's_largest_move_Å": 1.4, "lesser_sites_passed": 7}, {"top_eV": 2.36, "neighbours_at_the_top_Å": "O 1.92, O 2.21, Si 2.30, Si 2.44, O 2.59, O 2.61", "next_site_eV": 0.96, "neighbours_there_Å": "O 1.89, O 2.10, Si 2.22", "guest_moves_Å": 1.7, "film's_largest_move_Å": 1.1, "lesser_sites_passed": 1}], "film's_bonds_changed_at_the_end": {"broken": {"Si–O": 1}, "made": {"Si–O": 1}}, "lasting_change_in_the_film_eV": 0.1}}}, "doubts": ["Some of these results are doubtful; see the notes after them."], "notes_on_the_results": {"doubts": ["In cell 1 a clearly lower chain also goes 10 Å, but was followed only as far as a shallow site, so the barrier may be too high."]}, "run_times": ["further relaxations at one charge, in r²SCAN at the searches' cutoff, in our DFT code (111 atoms): 167 s on one H200.", "a stretch of the search for hops, in r²SCAN at the searches' cutoff, in our DFT code, 3 runs (111 atoms): 1,035 to 3,114 s each on one H200.", "searches for saddles and their ends with a learned potential, and not DFT, 4 runs (111 atoms): 503 to 680 s each on one shared H100.", "saddles from proposed paths, in r²SCAN at the searches' cutoff, in our DFT code (111 atoms): 263 s on one H200.", "bands that could complete a lower chain, in r²SCAN at the searches' cutoff, in our DFT code, 2 runs (111 atoms): 83 to 190 s each on one H100.", "single points in r²SCAN, with the search for lower states, in our DFT code, 11 runs (110 to 111 atoms): 45 to 719 s each on 8 vCPUs (AMD EPYC 9755, Intel Xeon).", "single points in r²SCAN, then r²SCAN+rVV10, then PBEsol, with the search for lower states, in our DFT code, 9 runs (111 atoms): 170 to 516 s each on 8 vCPUs (AMD EPYC 9755, Intel Xeon).", "single points in HSE06, then DD-PBE0, with the search for lower states, in our DFT code, 9 runs (111 atoms): 31 to 48 s each on one H100.", "relaxations of the film with the guest taken out, in r²SCAN at the searches' cutoff, in our DFT code, 3 runs (110 atoms): 125 to 304 s each on 4 vCPUs (AMD EPYC 9755).", "further relaxations at one charge, in r²SCAN at the searches' cutoff, in our DFT code, 2 runs (111 atoms): 160 to 168 s each on one H100.", "a stretch of the search for hops, in r²SCAN at the searches' cutoff, in our DFT code, 3 runs (111 atoms): 1,007 to 2,759 s each on one H100.", "saddles from proposed paths, in r²SCAN at the searches' cutoff, in our DFT code (111 atoms): 802 s on one H100."]}